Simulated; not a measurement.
{"formula": "C4H10INO", "space_group": "P2_1/c", "property": "spin–orbit splittings at the band edges", "method": {"name": "r²SCAN with spin–orbit coupling", "program": "dft", "known_error": "In our tests on 11 semiconductors with no atom heavier than tellurium, r²SCAN's split-off energies were typically 5% under the measured ones (in Carrier and Wei, arXiv:cond-mat/0403409), while its gaps are usually too narrow, and its spin splittings have had only one test against measurement (Sakano et al., arXiv:1205.3005)."}, "notes": ["The bands, and so the gap, were made self-consistent with spin–orbit coupling, with no atom moved.", "The crystal has an inversion, which with time reversal keeps every level twofold, so no band's spins are split.", "The remaining notes are on the crystal's structure and ground state.", "In a crystal of molecules, the gap in r²SCAN+rVV10 was typically 35 to 45% narrower than by G₀W₀ in our tests.", "With spin–orbit coupling a gap in r²SCAN+rVV10 is usually too narrow, so it needn't be nearer the real one than the gap without."], "values": {"r²SCAN_gap_without_the_coupling_eV": 5.0, "r²SCAN_gap_with_the_coupling_eV": 4.8, "valence_top_at": "Γ", "conduction_bottom_at": "Γ", "valence_spin_splitting_meV": 0, "valence_spin_splitting_coefficient_α_eV_Å": 0, "conduction_spin_splitting_meV": 0, "conduction_spin_splitting_coefficient_α_eV_Å": 0}, "structure": {"cell": {"a": 6.559, "b": 10.285, "c": 10.058, "beta": 98.92}, "sites": [["C", "4e", 0.1749, 0.0245, 0.1953], ["C", "4e", 0.178, 0.7153, 0.7167], ["C", "4e", 0.2984, 0.0074, 0.0815], ["C", "4e", 0.3019, 0.7188, 0.6021], ["H", "4e", 0.0098, 0.0281, 0.158], ["H", "4e", 0.0131, 0.7226, 0.6791], ["H", "4e", 0.1111, 0.5813, 0.8585], ["H", "4e", 0.2208, 0.1124, 0.2528], ["H", "4e", 0.2236, 0.7072, 0.2894], ["H", "4e", 0.2609, 0.0859, 0.009], ["H", "4e", 0.2657, 0.6916, 0.0458], ["H", "4e", 0.3621, 0.5849, 0.8405], ["H", "4e", 0.4644, 0.0117, 0.1201], ["H", "4e", 0.4682, 0.7174, 0.64], ["O", "4e", 0.2495, 0.6124, 0.5128], ["N", "4e", 0.2118, 0.5884, 0.7891], ["I", "4e", 0.2568, 0.1169, 0.5859]], "relaxed_in": "r²SCAN+rVV10", "starting_structure": "a measured one from the Crystallography Open Database"}, "ground_state": {"method": "r²SCAN+rVV10", "program": "dft", "energy_above_hull_meV_per_atom": 148, "magnetic_order": "none"}, "notes_on_the_results": {"notes": ["Without the coupling, neither edge is a threefold level that lies clear of the other bands, so no split-off energy is given.", "The remaining notes are on the crystal's structure and ground state.", "Its volume ends 5% smaller than in the measured structure from which it began. The calculation leaves out thermal and zero-point expansion."]}, "run_times": {"this_property": ["r²SCAN single point, 2 runs (68 atoms): 12 s (16 k-points) and 30 s (60 k-points) on 16 vCPUs (Intel Xeon).", "r²SCAN single point with band energies, 2 runs (68 atoms, 16 k-points): 11 s (bands at 5 k-points) and 19 s (bands at 57 k-points) on 16 vCPUs (Intel Xeon).", "r²SCAN+SOC single point with band energies (68 atoms, 16 k-points, with a search for the band edges over many further k-points): 29 s on 16 vCPUs (Intel Xeon).", "Together these used 27 vCPU-minutes."]}}